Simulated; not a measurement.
{"formula": "PtI4", "space_group": "Pbca", "property": "band gap", "method": {"name": "HSE06, without phonons or spin–orbit coupling, but for the values that name the coupling", "program": "dft", "known_error": "In our tests on nine compounds of Pd, Pt or Ir without moments, none an oxide, fluoride or chloride, HSE06 missed the measured gap by 0.3 eV on average, either way."}, "notes": ["HSE06's band edges were sought on its k-mesh, at points where the ground state's bands lie at or near their edges, and where its own levels pointed to a narrower gap. So a place that symmetry doesn't fix is usually taken from those bands, and is only rough.", "The change that spin–orbit coupling makes to the gap is from HSE06 made self-consistent with it.", "HSE06's band edges weren't searched for again with the coupling, so its gap with that may really be narrower.", "Coordinates of k are in the reciprocal axes of the conventional cell."], "caution": "The crystal's structure or ground state is in some doubt; see the notes after the results.", "values": {"band_gap_eV": 1.35, "gap_type": "indirect, but nearly direct", "valence_top_at": "Γ", "conduction_bottom_at": "near k = (0.35, 0.33, 0)", "least_direct_gap_eV": 1.37, "least_direct_gap_at": "Γ", "band_gap_with_spin_orbit_eV": 1.1, "gap_type_with_spin_orbit": "direct, or nearly so", "least_direct_gap_with_spin_orbit_eV": 1.1}, "structure": {"cell": {"a": 6.896, "b": 12.919, "c": 15.662}, "sites": [["Pt", "8c", 0.0905, 0.1675, 0.1886], ["I", "8c", 0.0634, 0.7107, 0.9327], ["I", "8c", 0.0875, 0.717, 0.6916], ["I", "8c", 0.2261, 0.55, 0.3165], ["I", "8c", 0.252, 0.545, 0.0709]], "relaxed_in": "r²SCAN+rVV10", "starting_structure": "a measured one from the Crystallography Open Database"}, "ground_state": {"method": "r²SCAN+rVV10", "program": "dft", "energy_above_hull_meV_per_atom": 0, "band_gap_eV": 0.84, "band_gap_with_spin_orbit_eV": 0.72, "magnetic_order": "none"}, "notes_on_the_results": {"notes": ["The remaining notes are on the crystal's structure and ground state.", "Learned potentials relaxed some other structures of this formula and put them higher, and DFT didn't calculate them, so one may still be lower.", "The ground state's band edges weren't searched for again with spin–orbit coupling, so its gap with that may be too wide."]}, "run_times": {"this_property": ["HSE06 single point with band energies, 2 runs (40 atoms, 4 k-points): 68 s (bands at 1 k-point) and 93 s (bands at 2 k-points) on 32 vCPUs (Intel Xeon).", "HSE06+SOC single point with band energies (40 atoms, 4 k-points, bands at 1 k-point): 11 min on 32 vCPUs (Intel Xeon).", "Together these used 7.1 vCPU-hours."]}}